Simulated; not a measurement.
{"formula": "MgNi3In2", "space_group": "P6/mmm", "property": "electric field gradients and quadrupole couplings", "method": {"name": "r²SCAN", "program": "our DFT code", "known_error": "In our tests on 74 crystals, 83 quadrupole couplings of various elements lay typically 10% from the measured ones, and within 25% four times in five, though small ones can be far off."}, "notes": ["The gradients are for atoms at rest. Vzz is the tensor's principal value of largest size. A coupling is the size of eQVzz/h, for the isotope's tabulated quadrupole moment Q (Stone, IAEA, INDC(NDS)-0833, 2021).", "Spin–orbit coupling is left out, which can move the gradients at and beside In. In our tests it moved some heavy elements' by next to nothing, and Bi's in Bi₂Se₃ by over half.", "The gradient at Ni is less sure than the known error says. In our repeats of gradients over 0.3 × 10²¹ V/m² that passed our other checks, our DFT code's and VASP's sizes differed by over a quarter at 17 of 48 sites of Ni and 12 of 44 of Ir, against 4% of all others."], "caution": "Some of these results are doubtful; see the notes after them.", "values": {"sites": {"Mg": {"Vzz_1e21_V_per_m2": 3.32, "asymmetry": 0.0, "isotope": "25Mg", "quadrupole_coupling_size_MHz": 16.0, "highest_NQR_line_MHz": 4.8}, "Ni": {"Vzz_1e21_V_per_m2": -2.67, "asymmetry": 0.52, "isotope": "61Ni", "quadrupole_coupling_size_MHz": 10.5, "highest_NQR_line_MHz": 5.46}, "In": {"Vzz_1e21_V_per_m2": -18.6, "asymmetry": 0.0, "Vzz_axis": "along c", "isotope": "115In", "quadrupole_coupling_size_MHz": 346, "highest_NQR_line_MHz": 57.7}}}, "structure": {"cell": {"a": 5.199, "c": 4.272}, "sites": [["Mg", "1a", 0, 0, 0], ["Ni", "3f", 0.5, 0, 0], ["In", "2d", "1/3", "2/3", 0.5]], "relaxed_in": "r²SCAN", "starting_structure": "a calculated one, made by putting other elements into a structure from the Materials Project or the Crystallography Open Database and relaxing it with the learned potential PET-OMat"}, "ground_state": {"method": "r²SCAN", "program": "our DFT code", "energy_above_hull_meV_per_atom": 46, "magnetic_order": "none"}, "notes_on_the_results": {"notes": ["By Löwdin's projections, In's p orbital along the axis of Vzz holds 0.98 electrons, and the two across it 0.77 each on average. These counts move charge from anions to cations, so they compare only between sites with like neighbours, and to about 0.03 electron. In our tests such counts followed large changes of a gradient, but not always those of about 10%.", "At Mg and Ni, a coarser mesh of k-points may change the gradient by up to a quarter, or by 0.04 × 10²¹ V/m² where it is small."]}, "run_times": {"this_property": ["Our DFT code, r²SCAN single point with electric field gradients, 2 runs (6 atoms): 29 s (2,160 k-points) and 72 s (4,864 k-points) on 4 vCPUs (Intel Xeon).", "Our DFT code, r²SCAN single point (6 atoms, 1,200 k-points): 27 s on 4 vCPUs (Intel Xeon).", "Together these used 8.5 vCPU-minutes."]}}